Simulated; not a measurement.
{"formula": "K2ZnSb(SH)S3", "space_group": "P-1", "property": "Seebeck coefficient against doping and temperature", "of": {"carriers": "holes"}, "method": {"name": "Boltzmann equation at a constant relaxation time, on r²SCAN's bands with spin–orbit coupling", "program": "The DFT code and BoltzTraP2 26.3.1", "known_error": "In our only tests with gaps over 1 eV in r²SCAN, on three oxides and TiCoSb, whose gaps reach 2.2 eV, it fell short of all 14 measured coefficients, typically by a third. Our checks add no k-points between the lines that a note describes, so a value can occasionally be off by several times what they show, above all where many bands cross near an edge, as in a supercell."}, "notes": ["Each mass is that of one parabolic band with as many holes and the same conductivity or Seebeck coefficient.", "The values without an axis are for grains of all orientations side by side. In so low a symmetry the axes are the conductivity's principal ones, which are found anew at each doping and temperature.", "While one sign of carrier conducts, the coefficient depends on how the relaxation time changes with energy, and not on its length. The second set of values has scattering in proportion to the density of states, which in doped crystals missed measurements by more, nearly always falling short, and sometimes had the wrong sign.", "Doping only moves the Fermi level in the static crystal's bands, which is crude at 10²¹ per cm³. Phonon drag and polarons are left out, and whether the crystal can be so doped or so heated isn't calculated.", "The remaining notes are on the crystal's structure and ground state.", "The gap in r²SCAN is typically 20 to 30% too narrow, by our tests."], "caution": "Some of these results are doubtful; see the notes after them.", "values": {"net_doping_per_cm3": [1e+18, 1e+19, 1e+20, 1e+21], "seebeck_coefficient_microvolt_per_K": {"300 K": [688, 490, 295, 113], "600 K": [754, 556, 358, 162], "900 K": [792, 594, 396, 199]}, "seebeck_coefficient_with_scattering_by_density_of_states_microvolt_per_K": {"300 K": [614, 416, 226, 88], "600 K": [718, 520, 324, 139], "900 K": [765, 566, 368, 175]}, "seebeck_coefficient_by_axis_microvolt_per_K": {"best conducting": {"300 K": [679, 481, 286, 106], "600 K": [745, 547, 348, 152], "900 K": [778, 580, 381, 183]}, "second": {"300 K": [708, 510, 314, 121], "600 K": [769, 571, 373, 176], "900 K": [813, 615, 416, 221]}, "third": {"300 K": [689, 492, 300, 129], "600 K": [767, 569, 371, 176], "900 K": [807, 608, 410, 214]}}, "conductivity_over_relaxation_time_1e18_per_ohm_m_s": {"300 K": [0.0098, 0.097, 0.94, 7.6], "600 K": [0.0067, 0.066, 0.66, 5.7], "900 K": [0.0051, 0.051, 0.51, 4.6]}, "conductivity_over_relaxation_time_by_axis_1e18_per_ohm_m_s": {"best conducting": {"300 K": [0.019, 0.19, 1.8, 14], "600 K": [0.012, 0.12, 1.2, 10], "900 K": [0.0087, 0.087, 0.86, 7.6]}, "second": {"300 K": [0.0078, 0.078, 0.77, 6.9], "600 K": [0.006, 0.06, 0.6, 5.4], "900 K": [0.005, 0.05, 0.5, 4.7]}, "third": {"300 K": [0.0027, 0.027, 0.25, 2.1], "600 K": [0.002, 0.02, 0.19, 1.8], "900 K": [0.0016, 0.016, 0.16, 1.5]}}, "fermi_level_below_the_valence_band_top_eV": {"300 K": [-0.14, -0.08, -0.02, 0.06], "600 K": [-0.35, -0.23, -0.11, 0.02], "900 K": [-0.57, -0.39, -0.21, -0.02]}, "conductivity_mass_in_electron_masses": {"300 K": [2.9, 2.9, 3.0, 3.7], "600 K": [4.2, 4.2, 4.3, 4.9], "900 K": [5.5, 5.5, 5.6, 6.1]}, "seebeck_mass_in_electron_masses": {"300 K": [4.5, 4.5, 4.5, 4.2], "600 K": [3.8, 3.8, 3.7, 3.4], "900 K": [3.4, 3.4, 3.4, 3.2]}, "highest_power_factor_over_relaxation_time_1e10_W_per_m_K2_s": {"300 K": 12, "600 K": 15, "900 K": 18}, "doping_at_that_power_factor_per_cm3": {"300 K": 4e+20, "600 K": 7e+20, "900 K": 1e+21}, "seebeck_coefficient_at_that_power_factor_microvolt_per_K": {"300 K": 175, "600 K": 191, "900 K": 199}, "gap_of_these_bands_eV": 3.11}, "structure": {"cell": {"a": 7.101, "b": 7.383, "c": 8.703, "alpha": 78.2, "beta": 89.04, "gamma": 86.51}, "sites": [["K", "2i", 0.205, 0.154, 0.0563], ["K", "2i", 0.268, 0.8866, 0.5828], ["Zn", "2i", 0.2617, 0.6241, 0.2147], ["Sb", "2i", 0.2523, 0.395, 0.6188], ["H", "2i", 0.4009, 0.6319, 0.9069], ["S", "2i", 0.0062, 0.8049, 0.2948], ["S", "2i", 0.2192, 0.6129, 0.9501], ["S", "2i", 0.3041, 0.3216, 0.3589], ["S", "2i", 0.4956, 0.1804, 0.7573]], "relaxed_in": "r²SCAN", "starting_structure": "a calculated one from the Open Quantum Materials Database"}, "ground_state": {"method": "r²SCAN", "program": "dft", "energy_above_hull_meV_per_atom": 0, "magnetic_order": "none"}, "notes_on_the_results": {"notes": ["The bands have a gap of 3.11 eV, against a gap of 3.14 eV without spin–orbit coupling.", "Within 0.3 eV of their top, the valence bands have maxima at a point near k = (0.03, 0.13, 0.38) (2 valleys), at the zone-boundary point k = (0, 0, 0.5) (one valley, 0.06 eV lower), at Γ (one valley, 0.24 eV lower), at a point near k = (0.4, 0.27, 0.44) (2 valleys, 0.28 eV lower) and further off at other points. Here k is in the reciprocal axes of the conventional cell. Valleys with a barrier of under 15 meV between them count as one. Where two bands cross, the interpolation can make the crossing look like a valley.", "The sums count the calculated bands' states within 1.2 eV of the band edges, with BoltzTraP2's limit on the Fermi function's argument (fd._FD_XMAX) set to 60. For the second set, our script finds the mean squared velocity at each energy in bins of 0.005 meV, on up to eight randomly shifted k-meshes.", "BoltzTraP2 interpolated the bands from 880 k-points that symmetry leaves distinct, and misses further points near the edges by about 1 meV. The crystal's lattice planes lie up to 8.5 Å apart, so each k-point near a band edge was put on a line of 12 across the zone, at right angles to those planes. As a check, the sums were repeated with lines of half as many, and with a Fourier series that is smoother from one line to the next, each time with other random shifts. That changes the given tables of Seebeck coefficients and conductivities by 4% or less, with a coefficient's size taken as at least 86 μV/K and at most 500.", "The highest power factor is sought among the dopings of 10¹⁷ to 10²¹ per cm³ that give the coefficient the carriers' own sign, and leave the Fermi level within 0.5 eV of the gap. At 900 K it is still rising at one of those limits."]}, "run_times": {"this_property": ["r²SCAN+SOC single point with band energies, 4 runs (18 atoms, 24 k-points): from 37 s (bands at 39 k-points) to 2.4 min (bands at 135 k-points) on 16 vCPUs, summing to 5.5 min.", "r²SCAN+SOC single point with band energies, 3 runs (18 atoms, 24 k-points): from 4.3 min (bands at 191 k-points) to 6.8 min (bands at 190 k-points) on 16 vCPUs (Intel Xeon), summing to 16 min.", "BoltzTraP2, band interpolation and Boltzmann transport, 3 runs (18 atoms, 17 bands): from 28 s to 30 s (both of those: 880 irreducible k-points) on 4 vCPUs (AMD EPYC), summing to 86 s.", "BoltzTraP2, band interpolation and search for valleys (18 atoms, 17 bands, 314 irreducible k-points): 3 s on 4 vCPUs (AMD EPYC).", "Together these used 5.9 vCPU-hours."]}}